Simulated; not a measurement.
{"formula": "Y2Pt4AuSi3", "space_group": "P-4m2", "property": "relaxed structure and formation energy", "method": {"name": "r²SCAN", "program": "dft", "known_error": "On alloys and other crystals with few anions or none in our tests, it missed measured formation enthalpies by 0.05 eV per atom and volumes by 1.5% on average. Its competing phases and elements may have used any of our builds. Put on one zero, their energies agreed within 0.13 meV per atom in nine of ten, but about one magnetic run in fifty ended in another state."}, "notes": ["A learned potential took the relaxation's first steps, and DFT finished it. No distortion of lower symmetry was looked for, except any that an order of spins or orbitals brings, so the crystal may be unstable against one.", "The values with spin–orbit coupling rest on a further run, with no atom moved. All the others leave it out.", "The hull is built from a list of measured and predicted phases of these elements, in the same method. Most of those were relaxed by a learned potential and then loosely by DFT, which in a few left the potential's cell as it was.", "In our tests the cohesive energies of 22 transition metals missed by 0.4 eV per atom on average, and a compound carries its elements' errors in proportion.", "The states at the Fermi level are averaged over about 0.1 eV.", "A label such as Pt1 counts that element's sites, in the structure's order.", "The formation energy is relative to hcp Y (ferromagnetic in r²SCAN, unlike the real metal; the moments lower that metal by about 40 meV per Y atom), fcc Pt, fcc Au and diamond Si.", "Our list of phases has no other structure of this formula, so none was compared."], "values": {"formation_energy_eV_per_atom": -0.999, "energy_above_hull_meV_per_atom": 102, "cohesive_energy_eV_per_atom": 5.84, "band_gap_eV": 0.0, "states_at_fermi_level_per_eV_per_atom": 0.59, "unenhanced_sommerfeld_coefficient_mJ_per_K2_per_mol_of_atoms": 1.4, "density_g_per_cm3": 11.52, "volume_Å3_per_atom": 17.87, "magnetic_order": "none", "formation_energy_with_spin_orbit_eV_per_atom": -0.99, "band_gap_with_spin_orbit_eV": 0.0, "states_at_fermi_level_with_spin_orbit_per_eV_per_atom": 0.58, "dimensions_of_bonding": 3, "is_polar": false, "nearest_neighbours_Å": {"Pt–Si": 2.28, "Pt–Au": 2.67, "Y–Pt": 3.04}, "neighbours": {"Y": "8 Pt (4 at 3.04 and 4 at 3.38 Å), 6 Si (4 at 3.19 and 2 at 3.34 Å) and 2 Au at 3.34 Å", "Pt1 and Pt2": "4 Si at 2.45 Å, 4 Pt at 2.89 Å and 4 Y at 3.38 Å", "Pt3": "3 Si (1 at 2.28 and 2 at 2.67 Å), 2 Au at 2.67 Å and 4 Y at 3.04 Å", "Au": "4 Pt at 2.67 Å, 4 Si at 2.89 Å and 4 Y at 3.34 Å [distorted cuboctahedron]", "Si1": "4 Pt at 2.67 Å, 4 Au at 2.89 Å and 4 Y at 3.34 Å [cuboctahedron]", "Si2": "5 Pt (1 at 2.28 and 4 at 2.45 Å) and 4 Y at 3.19 Å"}, "shortest_distances_of_other_pairs_Å": {"Si–Si": 3.96}, "lowest_mixture_of_other_formulas": [{"formula": "YPt2Si2", "space_group": "P4/nmm", "share_of_atoms": 0.444, "formation_energy_eV_per_atom": -1.167, "structure_is_from": "the Materials Project"}, {"formula": "Y2Pt7Si4", "space_group": "Pnma", "share_of_atoms": 0.289, "formation_energy_eV_per_atom": -1.094, "structure_is_by_analogy": true}, {"formula": "YAu3", "space_group": "Pmmn", "share_of_atoms": 0.133, "formation_energy_eV_per_atom": -0.759, "structure_is_from": "the Materials Project"}, {"formula": "YPt2Si", "space_group": "Pnma", "share_of_atoms": 0.133, "formation_energy_eV_per_atom": -1.244, "structure_is_from": "the Materials Project"}], "energy_above_that_mixture_meV_per_atom": 102}, "structure": {"cell": {"a": 4.092, "c": 10.674}, "sites": [["Y", "2g", 0, 0.5, 0.2523], ["Pt", "1a", 0, 0, 0], ["Pt", "1b", 0.5, 0.5, 0], ["Pt", "2g", 0, 0.5, 0.6601], ["Au", "1c", 0.5, 0.5, 0.5], ["Si", "1d", 0, 0, 0.5], ["Si", "2g", 0, 0.5, 0.8736]], "relaxed_in": "r²SCAN", "before_relaxation": {"source": "a calculated one from the Alexandria database", "space_group": "P-4m2", "cell": {"a": 4.045, "c": 11.083}, "sites": [["Y", "2g", 0, 0.5, 0.2475], ["Pt", "1a", 0, 0, 0], ["Pt", "1b", 0.5, 0.5, 0], ["Pt", "2g", 0, 0.5, 0.6647], ["Au", "1c", 0.5, 0.5, 0.5], ["Si", "1d", 0, 0, 0.5], ["Si", "2g", 0, 0.5, 0.8727]]}}, "notes_on_the_results": {"notes": ["No lower state came from starting with parallel or opposed spins. The first, coarse run had moments, which died in the relaxation."]}, "run_times": {"relaxation_and_ground_state": ["The learned potential PET-MAD, first guess at the structure, which DFT may not use (10 atoms): 11 s on 4 vCPUs (Intel Xeon).", "r²SCAN single point, 9 runs (10 atoms): from 17 s (64 k-points, spin-polarised) to 32 s (196 k-points, spin-polarised, light settings) on 4 vCPUs (Intel Xeon), summing to 3.2 min.", "r²SCAN single point, 3 runs (20 atoms, spin-polarised, light settings): from 12 s (98 k-points) to 16 s (128 k-points) on 16 vCPUs (AMD EPYC), summing to 41 s.", "r²SCAN relaxation, 2 runs (10 atoms, 256 k-points, spin-polarised, 7 steps): 15 to 21 s each on 16 vCPUs (AMD EPYC).", "r²SCAN single point with band energies (10 atoms, 256 k-points, bands at 126 k-points): 9 s on 16 vCPUs (AMD EPYC).", "r²SCAN single point with density of states (10 atoms, 147 k-points, 1,176-point k-mesh for the density of states): 23 s on 4 vCPUs (Intel Xeon).", "r²SCAN+SOC single point with density of states (10 atoms, 147 k-points, 1,176-point k-mesh for the density of states): 22 s on 16 vCPUs (AMD EPYC).", "Together these used 44 vCPU-minutes."]}}